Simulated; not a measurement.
{"formula": "Na3LiPb2O6", "space_group": "C2/m", "property": "lattice thermal conductivity", "of": {"temperature_K": 600}, "method": {"name": "the phonons' Boltzmann equation with three-phonon, four-phonon and isotope scattering, and wave-like tunnelling between branches, on forces from r²SCAN", "program": "The DFT code, phono3py 4.13 and FourPhonon 1.3, with our own scripts for the force constants", "known_error": "In our tests near 300 K, some in PBEsol, crystals that were too anharmonic for this method or had imaginary modes came out at 0.3 to 4 times the measured value."}, "notes": ["Na and Li are ordered here on sites with like surroundings, over which a real sample may mix them at random. The conductivity is the ordered model's. Scattering by disorder is left out, so the disordered alloy's may be several times lower, above all where it mixes unlike masses.", "Wavevectors q are in the reciprocal axes of the conventional cell.", "The vibrations are calculated without spin–orbit coupling, which can shift them with such heavy atoms.", "The remaining notes are on the crystal's structure and ground state.", "The gap in r²SCAN is typically 20 to 30% too narrow, by our tests."], "caution": "Some of these results are doubtful; see the notes after them.", "structure": {"cell": {"a": 5.627, "b": 9.75, "c": 5.76, "beta": 108.86}, "sites": [["Na", "2a", 0, 0, 0], ["Na", "4g", 0, 0.3418, 0], ["Li", "2d", 0, 0.5, 0.5], ["Pb", "4h", 0, 0.1672, 0.5], ["O", "4i", 0.2281, 0, 0.7188], ["O", "8j", 0.2466, 0.3272, 0.7205]], "relaxed_in": "r²SCAN", "starting_structure": "a calculated one from the Open Quantum Materials Database"}, "values": {"conductivity_W_per_m_K": null}, "ground_state": {"method": "r²SCAN", "program": "dft", "energy_above_hull_meV_per_atom": 0, "magnetic_order": "none"}, "notes_on_the_results": {"notes": ["The conductivity isn't settled, since at 600 K the calculated widths of its phonons are on average 21.1% of their frequencies, counting none as over 100%, and we trust this perturbation theory only up to 8%. Without four-phonon scattering, whose calculated rates are unsure once they are so high, the mean width would be 7.2%. The fitted force constants give no imaginary phonon.", "The solution itself came to 1.31 W/(m K), as a mean over directions. That and the figures below may be far off, and count as no values. In our tests, crystals that were too anharmonic mostly came out at 0.4 to 0.9 times their measured conductivities, but CuI at 4 times. The force constants were fitted to the forces in 118 randomly displaced supercells, with Born charges found by perturbation theory with r²SCAN.", "By direction, the solution came to 1.45 W/(m K) along a, 1.38 along b and 1.17 along c, and its principal values are 1.12, 1.38 and 1.45. The lowest lies 5° from the normal to a and b.", "The heat capacity is 3.18 MJ/(m³ K). In displacements as large as classical thermal motion's, the cubic forces are 27% of the harmonic ones. The strongest bonds set that figure, which says little of a loosely held atom. Over all the modes, most of which carry little heat, the phonons' widths are on average 21.1% of their frequencies, and would be 7.2% without four-phonon scattering. Four-phonon collisions make 22% of the scattering of those that carry the heat.", "Half of the heat is carried by phonons below 48 cm⁻¹, and nine tenths below 167, in a spectrum that reaches 551. Half is carried by free paths of over 8.8 nm, in modes that hold 0.44% of the heat capacity. Half is carried by phonons that are faster than 2.7 km/s, and half by those that live longer than 2.9 ps. These medians follow whichever modes still carry the heat, so more scattering can raise them.", "By frequency, in steps of 50 cm⁻¹ from zero, the shares of the heat are 53, 33, 3, 3, 1, 0, 1 and 2%, with 4% above 400. By branch, counted from the lowest at each wavevector, the first 6 carry 18, 37, 28, 5, 0 and 0%, and the other 30 together 12%.", "These are the 8 modes with the largest shares of the heat on this mesh of 810 wavevectors, each with its number of equivalent wavevectors, its frequency, speed and lifetime, and their joint share: branch 3 at q = (0, 0, 1/9), ×2, 31 cm⁻¹, 4.4 km/s, 16 ps, 4.5%; branch 2 at q = (1/9, 0, −1/9), ×2, 24 cm⁻¹, 3.0 km/s, 29 ps, 4.0%; branch 3 at q = (1/9, 0, 0), ×2, 35 cm⁻¹, 4.9 km/s, 9.9 ps, 3.5%; branch 2 at q = (0, 1/5, 1/9), ×4, 29 cm⁻¹, 2.9 km/s, 16 ps, 3.4%; branch 2 at q = (0, 1/5, 0), ×2, 19 cm⁻¹, 2.8 km/s, 23 ps, 2.8%; branch 3 at q = (0, 1/5, 0), ×2, 34 cm⁻¹, 4.9 km/s, 6.7 ps, 2.5%; branch 2 at q = (1/9, 1/5, 0), ×4, 28 cm⁻¹, 2.8 km/s, 12 ps, 2.4%; branch 1 at q = (1/9, 0, −1/9), ×2, 22 cm⁻¹, 2.7 km/s, 21 ps, 2.3%. The modes nearest Γ also stand for the longer waves that the mesh misses, so their shares, and those of the lowest frequencies, depend on the mesh. The four-phonon rates are sampled at random, so the lifetime and share of a mode that is scattered mostly that way can be far off.", "It would be 24% higher without four-phonon scattering, the same with one isotope of each element, and the same by relaxation times. Tunnelling between modes gives 37% of it, or 0.49 W/(m K), which is left out of the shares of the heat above. Our own correction for the longest sound waves, which phono3py's mesh samples poorly, gives 10% of the conductivity. In grains of 100 nm, whose walls scatter every phonon, it is 1.18 W/(m K), or 90% as much. That includes 0.49 W/(m K) of tunnelling, which was calculated again with the walls' scattering added to the modes' widths. Of the heat in those grains, tunnelling aside, half is carried below 54 cm⁻¹ and nine tenths below 209, and the lowest three branches carry 79%. With tunnelling, the conductivity within such a grain is 1.31 W/(m K) along a, 1.26 along b and 0.99 along c. Tunnelling isn't calculated again for the mean values without four-phonon scattering and with one isotope of each element, but is held at 0.49 W/(m K).", "By the fitted force constants, the lowest optical mode at Γ is 95 cm⁻¹, moving the atoms mostly along c, with 94% of its kinetic energy on Pb; and the lowest mode of the waves that double the cell, at q = (0, 0, 1/2), is 54 cm⁻¹, moving the atoms mostly along b, with 86% of its kinetic energy on Pb and 11% on O. A mode can be low because its atoms are heavy, so these shares needn't show which atom is held most loosely.", "At 600 K its phonons are strongly damped. Heat then also shifts their frequencies, which is left out, and can change the value by a third or more.", "A separate calculation of its harmonic spectrum, by frozen waves, found no imaginary mode at its own wavevectors."]}, "run_times": {"this_property": ["Drawing of randomly displaced supercells: 2 s on 4 vCPUs (Intel Xeon).", "r²SCAN single point, 86 runs: from 4 s (48 atoms, 12 k-points) to 28 s (60 atoms, 12 k-points) on 16 vCPUs, summing to 19 min.", "r²SCAN single point, 36 runs: from 19 s (36 atoms, 12 k-points) to 69 s (48 atoms, 9 k-points) on 4 vCPUs (Intel Xeon), summing to 20 min.", "r²SCAN DFPT permittivity and Born charges with their ground state (12 atoms, 96 k-points, further k-points of its own for the field's response): 24 s on 16 vCPUs (Intel Xeon).", "phono3py and FourPhonon, phonon Boltzmann transport with three-phonon scattering and randomly sampled four-phonon processes, after a fit of force constants to given forces (12 atoms, 810 three-phonon q-points): 6.8 min on 16 vCPUs (AMD EPYC).", "Together these used 8.4 vCPU-hours."]}}